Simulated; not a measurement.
{"formula": "Rb2Sn(OH)6", "space_group": "R-3", "property": "Mössbauer parameters", "of": {"nucleus": "119Sn"}, "method": {"name": "r²SCAN", "program": "dft", "known_error": "In our tests its isomer shifts missed 27 measured ones by 0.12 mm/s on average, and its splittings were typically a quarter off, and too large for tin(II)."}, "notes": ["The parameters are for atoms at rest. Velocities are for the γ ray of 23.87 keV. The splitting has the sign of eQVzz, for the excited level's tabulated quadrupole moment Q of −132 mb (Stone, IAEA, INDC(NDS)-0833, 2021).", "The isomer shift is against CaSnO₃ or SnO₂, from the density at the nucleus by a straight line that is fitted to the measured shifts of 27 sites. How well it ranks similar crystals hasn't been tested.", "Spin–orbit coupling is left out, which can move the gradients at and beside Sn. In our tests it moved some heavy elements' by next to nothing, and Bi's in Bi₂Se₃ by over half.", "The remaining notes are on the crystal's structure and ground state.", "The gap in r²SCAN is typically 20 to 30% too narrow, by our tests."], "structure": {"cell": {"a": 6.793, "c": 12.818}, "sites": [["Rb", "6c", 0, 0, 0.291], ["Sn", "3a", 0, 0, 0], ["O", "18f", 0.0506, 0.4715, 0.7597], ["H", "18f", 0.0148, 0.5698, 0.8011]], "relaxed_in": "r²SCAN", "starting_structure": "a calculated one, made by putting other elements into a structure from the Materials Project or the Crystallography Open Database and relaxing it with the learned potential PET-OMat"}, "values": {"sites": {"Sn": {"isomer_shift_mm_per_s": 0.11, "quadrupole_splitting_mm_per_s": 0.25, "Vzz_1e21_V_per_m2": -3.01, "asymmetry": 0, "Vzz_axis": "along c"}}}, "ground_state": {"method": "r²SCAN", "program": "dft", "energy_above_hull_meV_per_atom": 0, "magnetic_order": "none"}, "notes_on_the_results": {"notes": ["By Löwdin's projections, Sn's valence shell holds 0.83 s and 1.46 p electrons, of which the p orbital along the axis of Vzz holds 0.50 electrons, and the two across it 0.48 each on average. These counts move charge from anions to cations, so they compare only between sites with like neighbours, and to about 0.03 electron. In our tests an imbalance of under 0.2 electron followed the gradient poorly. In a few test crystals an s electron was worth about +3.6 mm/s of shift, and a p electron −0.4."]}, "run_times": {"this_property": ["r²SCAN single point with electric field gradients (15 atoms, 7×7×7 k-mesh): 5 s on 16 vCPUs (Intel Xeon).", "r²SCAN single point (15 atoms, 7×7×7 k-mesh): 7 s on 16 vCPUs (Intel Xeon).", "Together these used 3.2 vCPU-minutes."]}}